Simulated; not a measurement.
{"formula": "Ag3TeF8", "space_group": "C222", "property": "relaxed structure and formation energy", "method": {"name": "r²SCAN", "program": "dft", "known_error": "On oxides and halides in our tests, it missed measured formation enthalpies by 0.07 eV per atom and volumes by 1% on average. Its competing phases and elements may have used any of our builds. Put on one zero, their energies agreed within 0.13 meV per atom in nine of ten, but about one magnetic run in fifty ended in another state."}, "notes": ["A learned potential took the relaxation's first steps, and DFT finished it. No distortion of lower symmetry was looked for, except any that an order of spins or orbitals brings, so the crystal may be unstable against one.", "The values with spin–orbit coupling rest on a further run, with no atom moved and the spins started along c. All the others leave it out.", "The hull is built from a list of measured and predicted phases of these elements, in the same method. Most of those were relaxed by a learned potential and then loosely by DFT, which in a few left the potential's cell as it was.", "In our tests the cohesive energies of 22 transition metals missed by 0.4 eV per atom on average, and a compound carries its elements' errors in proportion.", "The states at the Fermi level are averaged over about 0.1 eV.", "A label such as Ag1 counts that element's sites, in the structure's order.", "The formation energy is relative to fcc Ag, trigonal Te and F₂ molecules.", "Our list of phases has no other structure of this formula, so none was compared.", "Without a U, r²SCAN can turn an insulating oxide or halide with moments into a metal.", "r²SCAN can give a metal moments that are too large, or that the real one lacks, and can choose the wrong order."], "values": {"formation_energy_eV_per_atom": -1.533, "energy_above_hull_meV_per_atom": 160, "cohesive_energy_eV_per_atom": 3.03, "band_gap_eV": 0.0, "states_at_fermi_level_per_eV_per_atom": 0.44, "unenhanced_sommerfeld_coefficient_mJ_per_K2_per_mol_of_atoms": 1.04, "density_g_per_cm3": 4.48, "volume_Å3_per_atom": 18.62, "magnetic_order": "ferromagnetic", "kind_of_order_is_decided_in_this_method": true, "net_moment_μB_per_formula_unit": 1.0, "formation_energy_with_spin_orbit_eV_per_atom": -1.526, "band_gap_with_spin_orbit_eV": 0.0, "states_at_fermi_level_with_spin_orbit_per_eV_per_atom": 0.44, "dimensions_of_bonding": 3, "is_polar": false, "nearest_neighbours_Å": {"Te–F": 2.07, "Ag–F": 2.11}, "neighbours": {"Ag1": "6 F (2 at 2.11 and 4 at 2.43 Å, the nearest two 180° apart)", "Ag2": "6 F (2 at 2.28, 2 at 2.46 and 2 at 2.59 Å)", "Te": "6 F (4 at 2.07 and 2 at 2.10 Å) [TeF₆ octahedron, angles 83 to 98°]", "F1": "3 Ag (1 at 2.11 and 2 at 2.28 Å)", "F2": "1 Te at 2.10 Å and 2 Ag at 2.46 Å", "F3": "1 Te at 2.07 Å and 2 Ag at 2.43 and 2.59 Å"}, "shortest_distances_of_other_pairs_Å": {"Ag–Ag": 3.55}, "lowest_mixture_of_other_formulas": [{"formula": "AgF", "space_group": "P6_3/mmc", "share_of_atoms": 0.417, "formation_energy_eV_per_atom": -1.159, "structure_is_from": "our own calculations"}, {"formula": "TeF6", "space_group": "Pnma", "share_of_atoms": 0.292, "formation_energy_eV_per_atom": -2.186, "structure_is_from": "the Materials Project"}, {"formula": "AgTeF5", "space_group": "Pnma", "share_of_atoms": 0.292, "formation_energy_eV_per_atom": -1.963, "structure_is_by_analogy": true}], "energy_above_that_mixture_meV_per_atom": 160}, "structure": {"cell": {"a": 5.618, "b": 11.233, "c": 7.08}, "sites": [["Ag", "2a", 0, 0, 0], ["Ag", "4k", 0.25, 0.25, 0.7667], ["Te", "2d", 0, 0, 0.5], ["F", "4g", 0, 0.1876, 0], ["F", "4h", 0, 0.1872, 0.5], ["F", "8l", 0.2429, 0.0212, 0.7173]], "relaxed_in": "r²SCAN", "before_relaxation": {"source": "a calculated one from the Alexandria database", "space_group": "C222", "cell": {"a": 5.724, "b": 11.425, "c": 7.151}, "sites": [["Ag", "2a", 0, 0, 0], ["Ag", "4k", 0.25, 0.25, 0.7673], ["Te", "2d", 0, 0, 0.5], ["F", "4g", 0, 0.1902, 0], ["F", "4h", 0, 0.186, 0.5], ["F", "8l", 0.2431, 0.021, 0.7142]]}}, "notes_on_the_results": {"notes": ["Through its 6 F, Ag1 shares edges with 4 Ag and 2 Te. Through its 6 F, Ag2 shares edges with 2 Ag and 2 Te, and corners with 4 Ag (Ag–F–Ag 144 to 147°). Through its 6 F, Te shares edges with 6 Ag.", "The AgF in the mixture lies 20 meV per atom below a measured form, which is in space group Fm-3m (COD 9008598).", "Its Fermi level lies about 0.3 eV below a gap of about 2.9 eV, with 1 hole between them for every 12 atoms."]}, "run_times": {"relaxation_and_ground_state": ["The learned potential PET-MAD, first guess at the structure, which DFT may not use (12 atoms): 19 s on 4 vCPUs (Intel Xeon).", "r²SCAN single point, 7 runs (12 atoms): from 20 s (48 k-points, spin-polarised) to 61 s (96 k-points, spin-polarised, light settings) on 4 vCPUs, summing to 4.8 min.", "r²SCAN single point, 11 runs (spin-polarised): from 10 s (24 atoms, 48 k-points, light settings) to 2.8 min (48 atoms, 160 k-points) on 16 vCPUs (AMD EPYC), summing to 7.4 min.", "r²SCAN relaxation (12 atoms, 192 k-points, spin-polarised, 8 steps): 39 s on 16 vCPUs (AMD EPYC).", "r²SCAN single point with band energies, 2 runs (12 atoms, 640 k-points, spin-polarised): 35 s (bands at 11 k-points) and 47 s (bands at 193 k-points) on 16 vCPUs (AMD EPYC).", "r²SCAN single point with density of states (12 atoms, 90 k-points, 720-point k-mesh for the density of states, spin-polarised): 22 s on 16 vCPUs (AMD EPYC).", "r²SCAN+SOC single point with density of states (12 atoms, 90 k-points, 720-point k-mesh for the density of states): 61 s on 16 vCPUs (AMD EPYC).", "Together these used 3.2 vCPU-hours."]}}